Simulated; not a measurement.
{"series": "The ions of MoCpₙ(NH2)2, in the gas", "what_changes": "the number of Cp ligands, n", "about": "These values are gathered from the members' own records, and the series may have further members that aren't given here. A pair of members is compared in the methods that have both. The methods disagree on it if two put it in opposite orders, each by more than any stated margin, and it's otherwise too close to tell if one is within that margin. Signs are counted likewise. A percentage is null where the mean size is within the margin. Agreement between methods doesn't show that they're right.", "quantities": [{"quantity": "the vertical ionisation energy, in eV", "methods_and_checks": ["Single points in PySCF, in a triple-zeta basis with diffuse functions (quadruple zeta for CCSD(T)), on ωB97X-D3(BJ) structures, with a shared spin–orbit shift and, unless the value is vertical, zero-point energy. A member may never have been made. The check that follows covers only the members that are marked as within it. On 24 measured vertical ionisation energies of transition metals' compounds (d⁰ and d¹⁰ halides and oxides, metallocenes and two carbonyls), ωB97M-V is off by a mean of 0.22 eV (2.3%), which passes the limit of 5% that was set beforehand, as do its trends."], "members": [{"member": "Mo(NH2)2", "ωB97M-V": 7.19, "PBE0-D3(BJ)": 7.22, "r²SCAN-D4": 7.23, "B2GP-PLYP-D3(BJ)": 7.21, "CCSD(T)": 7.27}, {"member": "MoCp(NH2)2", "note": "In the reference determinant of CCSD(T), MoCp(NH2)2⁺ at the neutral's structure is a mixture of spins (⟨S²⟩ is 2.27, against 2.00 for a pure triplet), which makes CCSD(T) and B2GP-PLYP-D3(BJ) less sure. The doublet of MoCp(NH2)2 lies too close to its quartet to be sure of its spin. Its own record has more doubts.", "ωB97M-V": 6.34, "PBE0-D3(BJ)": 6.22, "r²SCAN-D4": 6.1, "B2GP-PLYP-D3(BJ)": 6.27, "CCSD(T)": 6.16}, {"member": "MoCp2(NH2)2", "ωB97M-V": 6.34, "PBE0-D3(BJ)": 6.19, "r²SCAN-D4": 6.13, "B2GP-PLYP-D3(BJ)": 6.24}], "agreement": {"margin": 0.05, "all methods": {"on_each_member's_sign": {"agree": 3, "disagree": 0}, "on_each_pair's_order": {"agree": 2, "disagree": 0, "too_close_to_tell": 1}}, "PBE0-D3(BJ) against ωB97M-V": {"on_each_member's_sign": {"agree": 3, "disagree": 0}, "on_each_pair's_order": {"agree": 2, "disagree": 0, "too_close_to_tell": 1}, "mean_difference": -0.08, "mean_absolute_difference_as_percent_of_the_mean_size": 1.5, "mean_absolute_difference_in_changes_between_members_as_percent_of_their_mean_size": 21.2}, "r²SCAN-D4 against ωB97M-V": {"on_each_member's_sign": {"agree": 3, "disagree": 0}, "on_each_pair's_order": {"agree": 2, "disagree": 0, "too_close_to_tell": 1}, "mean_difference": -0.137, "mean_absolute_difference_as_percent_of_the_mean_size": 2.5, "mean_absolute_difference_in_changes_between_members_as_percent_of_their_mean_size": 32.9}, "B2GP-PLYP-D3(BJ) against ωB97M-V": {"on_each_member's_sign": {"agree": 3, "disagree": 0}, "on_each_pair's_order": {"agree": 2, "disagree": 0, "too_close_to_tell": 1}, "mean_difference": -0.05, "mean_absolute_difference_as_percent_of_the_mean_size": 1.0, "mean_absolute_difference_in_changes_between_members_as_percent_of_their_mean_size": 14.1}, "CCSD(T) against ωB97M-V": {"on_each_member's_sign": {"agree": 2, "disagree": 0}, "on_each_pair's_order": {"agree": 1, "disagree": 0}, "mean_difference": -0.05, "mean_absolute_difference_as_percent_of_the_mean_size": 1.9, "mean_absolute_difference_in_changes_between_members_as_percent_of_their_mean_size": 30.6}}}, {"quantity": "the adiabatic ionisation energy, in eV", "methods_and_checks": ["Single points in PySCF, in a triple-zeta basis with diffuse functions (quadruple zeta for CCSD(T)), on ωB97X-D3(BJ) structures, with a shared spin–orbit shift and, unless the value is vertical, zero-point energy. A member may never have been made. Each ion has the lowest form that any start reached. Other isomers weren't searched for, and may lie lower. The check that follows covers only the members that are marked as within it. On 23 measured adiabatic ionisation energies of transition metals' compounds (small oxides, carbonyls, Cp compounds and three monofluorides), ωB97M-V is off by a mean of 0.22 eV (2.9%), which passes the limit of 5% that was set beforehand, as do its trends."], "members": [{"member": "Mo(NH2)2", "ωB97M-V": 6.84, "PBE0-D3(BJ)": 6.82, "r²SCAN-D4": 6.78, "B2GP-PLYP-D3(BJ)": 6.8, "CCSD(T)": 6.9}, {"member": "MoCp(NH2)2", "note": "The doublet of MoCp(NH2)2 lies too close to its quartet to be sure of its spin. Its own record has more doubts.", "ωB97M-V": 5.99, "PBE0-D3(BJ)": 5.88, "r²SCAN-D4": 5.81, "B2GP-PLYP-D3(BJ)": 5.79, "CCSD(T)": 5.89}, {"member": "MoCp2(NH2)2", "ωB97M-V": 5.88, "PBE0-D3(BJ)": 5.71, "r²SCAN-D4": 5.62, "B2GP-PLYP-D3(BJ)": 5.75}], "agreement": {"margin": 0.05, "all methods": {"on_each_member's_sign": {"agree": 3, "disagree": 0}, "on_each_pair's_order": {"agree": 2, "disagree": 0, "too_close_to_tell": 1}}, "PBE0-D3(BJ) against ωB97M-V": {"on_each_member's_sign": {"agree": 3, "disagree": 0}, "on_each_pair's_order": {"agree": 3, "disagree": 0}, "mean_difference": -0.1, "mean_absolute_difference_as_percent_of_the_mean_size": 1.6, "mean_absolute_difference_in_changes_between_members_as_percent_of_their_mean_size": 15.6}, "r²SCAN-D4 against ωB97M-V": {"on_each_member's_sign": {"agree": 3, "disagree": 0}, "on_each_pair's_order": {"agree": 3, "disagree": 0}, "mean_difference": -0.167, "mean_absolute_difference_as_percent_of_the_mean_size": 2.7, "mean_absolute_difference_in_changes_between_members_as_percent_of_their_mean_size": 20.8}, "B2GP-PLYP-D3(BJ) against ωB97M-V": {"on_each_member's_sign": {"agree": 3, "disagree": 0}, "on_each_pair's_order": {"agree": 2, "disagree": 0, "too_close_to_tell": 1}, "mean_difference": -0.123, "mean_absolute_difference_as_percent_of_the_mean_size": 2.0, "mean_absolute_difference_in_changes_between_members_as_percent_of_their_mean_size": 16.7}, "CCSD(T) against ωB97M-V": {"on_each_member's_sign": {"agree": 2, "disagree": 0}, "on_each_pair's_order": {"agree": 1, "disagree": 0}, "mean_difference": -0.02, "mean_absolute_difference_as_percent_of_the_mean_size": 1.2, "mean_absolute_difference_in_changes_between_members_as_percent_of_their_mean_size": 18.8}}}, {"quantity": "the adiabatic electron affinity, in eV", "methods_and_checks": ["Single points in PySCF, in a triple-zeta basis with diffuse functions (quadruple zeta for CCSD(T)), on ωB97X-D3(BJ) structures, with a shared spin–orbit shift and, unless the value is vertical, zero-point energy. A member may never have been made. Each ion has the lowest form that any start reached. Other isomers weren't searched for, and may lie lower. The check that follows covers only the members that are marked as within it. On 36 measured adiabatic electron affinities of transition metals' compounds (mostly oxides and carbonyls, with only two halides), ωB97M-V is off by a mean of 0.20 eV (9.8%), which passes the limit of 12% that was set beforehand, as do its trends."], "members": [{"member": "Mo(NH2)2", "note": "In the reference determinant of B2GP-PLYP-D3(BJ), Mo(NH2)2⁻ is a mixture of spins (⟨S²⟩ is 4.19, against 3.75 for a pure quartet), which makes B2GP-PLYP-D3(BJ) less sure.", "ωB97M-V": 0.54, "PBE0-D3(BJ)": 0.3, "r²SCAN-D4": 0.26, "B2GP-PLYP-D3(BJ)": 0.42, "CCSD(T)": 0.58}, {"member": "MoCp(NH2)2", "note": "The doublet of MoCp(NH2)2 lies too close to its quartet to be sure of its spin. Its own record has more doubts.", "ωB97M-V": 0.47, "PBE0-D3(BJ)": 0.31, "r²SCAN-D4": 0.32, "B2GP-PLYP-D3(BJ)": 0.48, "CCSD(T)": 0.55}, {"member": "MoCp2(NH2)2", "note": "The quartet of MoCp2(NH2)2⁻ lies too close to its doublet to be sure of its spin.", "ωB97M-V": 0.52, "PBE0-D3(BJ)": 0.4, "r²SCAN-D4": 0.48, "B2GP-PLYP-D3(BJ)": 0.23}], "agreement": {"margin": 0.05, "all methods": {"on_each_member's_sign": {"agree": 3, "disagree": 0}, "on_each_pair's_order": {"agree": 0, "disagree": 3}}, "PBE0-D3(BJ) against ωB97M-V": {"on_each_member's_sign": {"agree": 3, "disagree": 0}, "on_each_pair's_order": {"agree": 0, "disagree": 0, "too_close_to_tell": 3}, "mean_difference": -0.173, "mean_absolute_difference_as_percent_of_the_mean_size": 34.0, "mean_absolute_difference_in_changes_between_members_as_percent_of_their_mean_size": null}, "r²SCAN-D4 against ωB97M-V": {"on_each_member's_sign": {"agree": 3, "disagree": 0}, "on_each_pair's_order": {"agree": 0, "disagree": 1, "too_close_to_tell": 2}, "mean_difference": -0.157, "mean_absolute_difference_as_percent_of_the_mean_size": 30.7, "mean_absolute_difference_in_changes_between_members_as_percent_of_their_mean_size": null}, "B2GP-PLYP-D3(BJ) against ωB97M-V": {"on_each_member's_sign": {"agree": 3, "disagree": 0}, "on_each_pair's_order": {"agree": 0, "disagree": 1, "too_close_to_tell": 2}, "mean_difference": -0.133, "mean_absolute_difference_as_percent_of_the_mean_size": 27.5, "mean_absolute_difference_in_changes_between_members_as_percent_of_their_mean_size": null}, "CCSD(T) against ωB97M-V": {"on_each_member's_sign": {"agree": 2, "disagree": 0}, "on_each_pair's_order": {"agree": 0, "disagree": 0, "too_close_to_tell": 1}, "mean_difference": 0.06, "mean_absolute_difference_as_percent_of_the_mean_size": 11.9, "mean_absolute_difference_in_changes_between_members_as_percent_of_their_mean_size": 57.1}}}, {"quantity": "the peak of the total cross section for ionisation by electrons, in Å²", "methods_and_checks": ["The binary-encounter-Bethe (BEB) model, on PySCF's Hartree–Fock orbitals with its threshold moved to DFT's ionisation energy, or on G₀W₀'s levels from ωB97X-D3(BJ). Both have core potentials beyond Ne. On 1 measured peak cross section of a transition metal's compound, BEB on Hartree–Fock's levels is off by 0.30 Å² (2.0%), but that is too few to judge."], "members": [{"member": "Mo(NH2)2", "BEB on Hartree–Fock's levels": 10.7, "BEB on G₀W₀'s levels": 12.7}, {"member": "MoCp(NH2)2", "note": "The doublet of MoCp(NH2)2 lies too close to its quartet to be sure of its spin. ", "BEB on Hartree–Fock's levels": 21.1, "BEB on G₀W₀'s levels": 25.1}, {"member": "MoCp2(NH2)2", "BEB on Hartree–Fock's levels": 33.0, "BEB on G₀W₀'s levels": 38.6}], "agreement": {"BEB on G₀W₀'s levels against BEB on Hartree–Fock's levels": {"on_each_member's_sign": {"agree": 3, "disagree": 0}, "on_each_pair's_order": {"agree": 3, "disagree": 0}, "mean_difference": 3.87, "mean_absolute_difference_as_percent_of_the_mean_size": 17.9, "mean_absolute_difference_in_changes_between_members_as_percent_of_their_mean_size": 16.1}}}, {"quantity": "the mean static electronic polarisability, in Å³", "methods_and_checks": ["ωB97M-V without its VV10 term, in PySCF, with all electrons in x2c-TZVPPall and diffuse functions. The polarisability is the electronic part alone, from the dipole in small static fields. The check that follows covers only the members that are marked as within it. On 16 measured polarisabilities (of hydrides, halides, three metallocenes and OsO4), ωB97M-V is off by a mean of 0.31 Å³ (3.6%), which passes the limit of 6% that was set beforehand, as do its trends."], "members": [{"member": "Mo(NH2)2", "ωB97M-V": 10.8}, {"member": "MoCp(NH2)2", "note": "The doublet of MoCp(NH2)2 lies too close to its quartet to be sure of its spin. ", "ωB97M-V": 17.1}, {"member": "MoCp2(NH2)2", "ωB97M-V": 23.8}]}]}